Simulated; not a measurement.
{"formula": "Sr2HoRuO6", "space_group": "P2_1/c", "property": "magnetic ground state among collinear orders", "method": {"name": "r²SCAN", "program": "our DFT code", "known_error": "On insulators without a U in our tests, it told rightly whether a magnet has a net moment or is an antiferromagnet in 124 of 135, missed measured ordered moments by 0.4 μB on average, and gave an order to 9 of 22 that really have none. Its competing phases and elements may have used one too. Put on one zero, their energies agreed within 0.13 meV per atom in nine of ten, but about one magnetic run in fifty ended in another state."}, "notes": ["The moments are spins alone, and a site's is that within a sphere whose radius is about 0.4 of its atom's shortest bond. That holds only a third to three quarters of a 4d or 5d ion's spin.", "A label such as O1 counts that element's sites, in the structure's order.", "Ho is calculated as trivalent, with its 4f electrons held in the core, so their moment and levels are left out. Its PAW file is pslibrary's, regenerated with an added f projector that was set by agreement with VASP."], "caution": "Some of these results are doubtful; see the notes after them.", "values": {"magnetic_order_without_4f_moments": "antiferromagnetic", "kind_of_order_is_decided_in_this_method": true, "net_moment_without_4f_moments_μB_per_formula_unit": 0.0, "site_moments_without_4f_moments_μB": {"Ru": [1.6, -1.6], "O1": [0.1, -0.1], "O2": [0.11, -0.11], "O3": [0.1, -0.1]}, "list_of_orders": [{"order": "the ground state's order (spins opposed in 2/3 of the Ru–Ru pairs at 5.76 Å and 2/3 at 5.78 Å)", "energy_meV_per_magnetic_atom": -38}, {"order": "spins opposed in 1/3 of the Ru–Ru pairs at 5.76 Å and 2/3 at 5.78 Å", "energy_meV_per_magnetic_atom": -32}, {"order": "spins opposed in all of the Ru–Ru pairs at 5.76 Å and none at 5.78 Å", "energy_meV_per_magnetic_atom": -30}, {"order": "spins opposed in 2/3 of the Ru–Ru pairs at 5.76 Å and 1/3 at 5.78 Å", "energy_meV_per_magnetic_atom": -28}, {"order": "parallel spins", "energy_meV_per_magnetic_atom": 0}]}, "structure": {"cell": {"a": 5.757, "b": 5.79, "c": 9.953, "beta": 125.02}, "sites": [["Sr", "4e", 0.2579, 0.0323, 0.7508], ["Ho", "2a", 0, 0, 0], ["Ru", "2d", 0.5, 0, 0.5], ["O", "4e", 0.1955, 0.0161, 0.2659], ["O", "4e", 0.2687, 0.7015, 0.0366], ["O", "4e", 0.3392, 0.2303, 0.038]], "relaxed_in": "r²SCAN", "starting_structure": "a measured one from the Crystallography Open Database"}, "measured": ["The measured ordered moment of its Ho atoms is 6.66 μB, at 10 K, by neutron diffraction (quoted by Doi et al., Journal of Materials Chemistry, 2003). The calculation holds the 4f electrons of Ho in the core, and so leaves out their moments. The order that was measured isn't listed here, so this moment says nothing for or against the calculated order.", "An ordered moment that is measured by neutrons includes the orbital part, and in an antiferromagnet is lowered by zero-point fluctuations of the spins, while a calculated one is the spin within a sphere."], "ground_state": {"method": "r²SCAN", "program": "our DFT code", "energy_above_hull_meV_per_atom": 0}, "notes_on_the_results": {"notes": ["By their coarse meshes of k-points, the list's energies can be several meV off.", "With no atom moved, an order that alternates from cell to cell lies 0.7 meV per Ru lower than the order that the search found.", "Spins are opposed in 2/3 of the Ru–Ru pairs at 5.76 Å and in 2/3 at 5.78 Å. The spins form alternating (001) layers, 4.1 Å apart.", "This is the lowest state found from nine collinear starts. The list's distances and energies, per Ru, are from rougher runs with fewer k-points, on the structure relaxed from parallel spins. With the full k-points, and relaxed only where that promised a gain, this state lies 38 meV per Ru below parallel spins. Relaxing this order promised next to no gain, so its structure is the one to which the parallel start relaxed. The list leaves out further states, from −20 up.", "Without a U, the gap in r²SCAN of a compound with moments on an open d shell can be several times too narrow.", "The ground state leaves out spin–orbit coupling, which is strong on Ru, and can change or remove the moments, and with them the order and any gap."]}}